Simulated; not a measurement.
{"formula": "Zr2Fe2Zn", "space_group": "Immm", "property": "magnetic ordering temperature, exchange couplings and magnons", "method": {"name": "r²SCAN linear response, with a classical Monte Carlo", "program": "The DFT code and UppASD 6.0.2"}, "notes": ["The spins are turned slightly, with all the electrons free to relax, and the energy is mapped on E = −Σ J e·e over pairs of unit vectors, so a positive J favours parallel spins.", "The response is on a k-mesh of 576 points, with 112 empty bands and a smearing of 0.1 eV.", "The model leaves out anisotropy, which can hold a collinear order against a small gain.", "The Curie–Weiss temperature is much rougher than an ordering temperature, and can have the wrong sign where couplings compete.", "A coupling's neighbours are the number of such pairs that an atom of its first site has, on average.", "The remaining notes are on the crystal's structure and ground state.", "r²SCAN puts the magnetic metals Cr, Fe and Co too low in energy beside many of their compounds, so one that has been made can seem unstable, most of all where that element is among its competing phases.", "r²SCAN can give a metal moments that are too large, or that the real one lacks, and can choose the wrong order."], "caution": "Some of these results are doubtful; see the notes after them.", "structure": {"cell": {"a": 4.02, "b": 5.307, "c": 7.753}, "sites": [["Zr", "4i", 0, 0, 0.2952], ["Fe", "4g", 0, 0.2879, 0], ["Zn", "2b", 0, 0.5, 0.5]], "relaxed_in": "r²SCAN", "starting_structure": "a calculated one from the Alexandria database"}, "values": {"neel_temperature_K": null, "mean_field_temperature_K": null, "curie_weiss_temperature_K": 393, "model_keeps_the_order": false, "magnon_bandwidth_meV": null, "mean_spins_within_spheres_μB": {"Fe": 2.04}, "chief_couplings": [{"pair": "Fe–Fe", "distance_Å": 2.25, "neighbours": 1, "spins": "parallel", "J_meV": 81.7}, {"pair": "Fe–Fe", "distance_Å": 3.06, "neighbours": 1, "spins": "parallel", "J_meV": 29.6}, {"pair": "Fe–Fe", "distance_Å": 4.02, "neighbours": 2, "spins": "parallel", "J_meV": 13.8}, {"pair": "Fe–Fe", "distance_Å": 4.39, "neighbours": 4, "spins": "opposed", "J_meV": -7.5}, {"pair": "Fe–Fe", "distance_Å": 4.61, "neighbours": 2, "spins": "parallel", "J_meV": -4.1}, {"pair": "Fe–Fe", "distance_Å": 5.11, "neighbours": 8, "spins": "opposed", "J_meV": 4.2}, {"pair": "Fe–Fe", "distance_Å": 7.56, "neighbours": 1, "spins": "parallel", "J_meV": -7.4}]}, "ground_state": {"method": "r²SCAN", "program": "dft", "energy_above_hull_meV_per_atom": 180, "magnetic_order": "antiferromagnetic"}, "notes_on_the_results": {"notes": ["In this calculation it is a metal.", "All of one atom's couplings add up to: Fe +119 meV. In such a sum each counts as positive where it favours this order. The model fades them out between 7 and 14 Å, and each sum is of the faded ones, though the chief couplings are given whole. In the model, parallel spins lie 8.7 meV per spin above this order, with the structure held.", "Cooled in UppASD, the model ends in a spiral or canted state, 2.4 meV per spin below this order. That gain is 3.9% of the cooled state's energy. In that state the Fe–Fe pairs at 2.25 Å that are parallel in this order have a mean cosine of +0.84, and the Fe–Fe pairs at 3.06 Å that are parallel in this order have a mean cosine of +0.54.", "In a classical Monte Carlo (UppASD) the cooled state orders at 176 K, against 480 K in mean field. Since that state isn't the collinear order that was calculated, neither of its temperatures is given as a value. Couplings from small turns may not hold so far from the calculated order, so they suggest only that turning some spins would lower it."]}, "run_times": {"this_property": ["r²SCAN single point (10 atoms, 96 k-points, spin-polarised, light settings): 8 s on 4 vCPUs (AMD EPYC).", "r²SCAN single point with exchange couplings (10 atoms, 576 k-points, spin-polarised): 49 min on 16 vCPUs (Intel Xeon).", "UppASD, classical Heisenberg Monte Carlo temperature scan with the model's ground state (4 spins and 568 couplings per cell, supercells of some thousands of spins): 68 s on 16 vCPUs (AMD EPYC).", "Together these used 13 vCPU-hours."]}}